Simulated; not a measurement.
{"formula": "YCd4O(BO3)3", "space_group": "Cm", "property": "relaxed structure and ground state", "method": {"name": "r²SCAN+D3", "program": "dft", "in_general": "The crystal is relaxed with density functional theory in a plane-wave PAW code, using r²SCAN+D3, with spin. That is r²SCAN, a meta-GGA functional, with the D3(BJ) correction for dispersion forces. DFT starts from a learned potential's guess (PET-MAD or PET-OMat) where that lies near the starting structure, and from the starting structure too where the guess goes far. A few collinear magnetic orders are tried wherever a moment survives, and the relaxation keeps the starting symmetry unless such an order lowers it. All this is at 0 K, for perfectly ordered crystals, without zero-point energy, spin–orbit coupling or a Hubbard U. D3 adds an attraction between pairs of atoms, whose strength goes by their elements and their numbers of neighbours. It is used with Becke–Johnson damping and without its three-body term. D4 has one, but its pair terms differ too, since they depend on charges and have other fitted numbers. In the binding between layers, chains or molecules, that difference outweighed the triples in about half of 38 crystals that we compared. For some elements the pairs' strength can change abruptly with the number of neighbours, which put steps of up to 75 meV per atom in the energies of their measured crystals as we scaled the cells. Such steps turned up with Cr, Mn, Fe, Co, Ni, Ge, Mo, Tc, Ru, Pd, In, Sn, W, Re, Tl and Pb, though seldom with some of them."}, "values": {"volume_Å3_per_atom": 11.79, "density_g_per_cm3": 5.72, "formation_energy_eV_per_atom": -2.269, "band_gap_eV": 2.7, "least_direct_gap_eV": 2.86, "magnetic_order": "none"}, "structure": {"cell": {"a": 7.903, "b": 15.674, "c": 3.477, "beta": 99.9}, "sites": [["Y", "2a", 0.0006, 0, -0.0064], ["Cd", "4b", 0.1403, 0.3882, 0.3354], ["Cd", "4b", 0.2617, 0.1843, 0.6314], ["B", "2a", 0.3696, 0, 0.7059], ["B", "4b", 0.4521, 0.3041, 0.0864], ["O", "2a", 0.1953, 0, 0.5798], ["O", "2a", 0.8234, 0, 0.4218], ["O", "4b", 0.0889, 0.1415, 0.0651], ["O", "4b", 0.2906, 0.3241, 0.8923], ["O", "4b", 0.4559, 0.0765, 0.7685], ["O", "4b", 0.4774, 0.2328, 0.3156]], "relaxed_in": "r²SCAN+D3", "starting_structure": "a measured one from the Crystallography Open Database", "before_relaxation": {"space_group": "Cm", "cell": {"a": 7.963, "b": 15.793, "c": 3.471, "beta": 100.09}, "sites": [["Y", "2a", 0, 0, 0], ["Cd", "4b", 0.1462, 0.388, 0.3361], ["Cd", "4b", 0.2625, 0.1785, 0.6401], ["B", "2a", 0.374, 0, 0.7052], ["B", "4b", 0.449, 0.302, 0.0752], ["O", "2a", 0.2026, 0, 0.5902], ["O", "2a", 0.8226, 0, 0.4242], ["O", "4b", 0.0844, 0.1422, 0.0782], ["O", "4b", 0.2881, 0.3209, 0.8862], ["O", "4b", 0.4615, 0.0763, 0.7642], ["O", "4b", 0.4723, 0.2302, 0.3012]]}}, "measured": ["Measured at an unlisted temperature: a = 7.963 Å, b = 15.793 Å, c = 3.471 Å and β = 100.09° (Zou et al., Journal of Materials Chemistry, 2012; COD 7208620). The relaxed volume is 1.3% smaller. In the measured cell, the relaxed fractional coordinates put every atom within 0.10 Å of its measured place."], "notes_on_the_results": {"notes": ["Relaxed YCd₄O(BO₃)₃: space group Cm, 18 atoms in the primitive cell, 11.79 Å³ per atom, 5.72 g/cm³", "Neighbours: Y has 6 O at 2.21 to 2.33 Å [YO₆ octahedron, angles 76 to 103°]. Cd1 has 6 O at 2.26 to 2.34 Å [CdO₆ octahedron, angles 79 to 103°]. Cd2 has 7 O (5 at 2.28 to 2.37 and 2 at 2.66 to 2.78 Å) [1 more O at 2.94 Å]. B1 and B2 have 3 O at 1.37 to 1.39 Å. O1 has 1 B at 1.37 Å and 2 Y at 2.28 and 2.33 Å. O2 has 2 Y at 2.21 and 2.23 Å and 2 Cd at 2.26 Å. O3 has 1 B at 1.39 Å, 2 Cd at 2.30 Å and 1 Y at 2.32 Å. O4 and O5 have 1 B at 1.37 to 1.38 Å and 3 Cd at 2.28 to 2.37 Å. O6 has 1 B at 1.37 Å and 4 Cd (2 at 2.29 to 2.31 and 2 at 2.66 to 2.78 Å). The shortest Cd–B distance is 2.73 Å, Cd–Cd 3.44 Å, Y–Y 3.48 Å and Y–Cd 3.71 Å.", "Formation energy: −2.269 eV per atom, from hcp Y (space group P6_3/mmc, ferromagnetic in r²SCAN+D3, unlike the real metal; the moments lower it by about 40 meV per atom), hcp Cd (space group P6_3/mmc), α-rhombohedral B (space group R-3m) and O₂ molecules.", "Magnetism: no moments survive from a start with parallel spins.", "Band gap (r²SCAN+D3): 2.70 eV, indirect, from the zone-boundary point k = (0, 1, 0) to Γ. The least direct gap is 2.86 eV, at Γ. Here k is in the reciprocal axes of the conventional cell."]}, "run_times": {"this_calculation": ["r²SCAN+D3 single point (18 atoms, 48 k-points, spin-polarised): 26 s on 4 vCPUs (Intel Xeon).", "r²SCAN+D3 single point (18 atoms, 192 k-points): 9 s on 16 vCPUs (AMD EPYC).", "r²SCAN+D3 relaxation (18 atoms, 48 k-points, 6 steps): 7 s on 16 vCPUs (AMD EPYC).", "r²SCAN+D3 single point with band energies (18 atoms, 48 k-points, bands at 96 k-points): 9 s on 16 vCPUs (AMD EPYC).", "r²SCAN+D3 single point with band energies (18 atoms, 48 k-points, bands at 10 k-points): 11 s on 4 vCPUs (Intel Xeon).", "s-dftd3, D3 dispersion energies at several volumes (18 atoms): 1 s on 4 vCPUs (Intel Xeon).", "Together these used 9.2 vCPU-minutes."]}}